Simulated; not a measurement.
{"what": "Modifying a surface, as before an etch: H replaced by F, on Ge(111), with one H on each top Ge atom", "coverage": "3 exchanges in the cell, which is 2.4 per nm², or 1/3 for each (1×1) cell of the unreconstructed face", "series": "The coverage changes, through 1, 3, 6 and 9 in the cell.", "method": "Plane-wave PAW DFT in our DFT code, with a smooth cutoff centred on 570 eV, a Γ-centred 3×3 mesh, a dipole correction, and Gaussian smearing of 0.02 eV, extrapolated to zero. Slabs and gases were relaxed in r²SCAN+rVV10. RPBE, rev-vdW-DF2 and HSE06 are single points on the r²SCAN+rVV10 structures and lattice, and of those only rev-vdW-DF2 has dispersion. The cell keeps the untreated lattice, so a modified layer can be strained. Energies have no zero-point, thermal or spin–orbit terms, and none is a barrier. Each slab's energy had a search for lower electronic states, spin-polarised ones included (a lighter one in HSE06). Each gas is the lowest of a few shapes, in each functional's own lowest spin, which needn't be the measured ground state.", "starting_surface": "Ge₅₄H₁₈, over 124.7 Å². The slab was cut from the bulk crystal, with 3 bilayers and an H-capped back. The lowest bilayer and its H are held.", "search": "Basin hopping with short anneals, on the learned potentials PET-MAD-XS and PET-MAD-S (1.6), which have no spin, tried 7,675 structures, with the added atoms on the surface, in its bonds and beneath it. The lowest structures on like materials and with other added elements were also tried here, first on a learned potential. The surface's own atoms could move, but none was added or lost beyond the exchange, which fixes only the net composition. A structure didn't count if a molecule had come off (but for a hydride that hydrogen bonds hold), if two like added atoms had bonded, if one lay among the held atoms, or if it stood over 6 Å above the starting top. DFT calculated 8 of them and relaxed 4, with PET-MAD-S choosing the optimiser's steps. The lowest in this cell needn't be the real surface's form, nor one that it can reach.", "known_errors": "This kind's check against measurements passed for structures, and missed for energies and levels. In r²SCAN+rVV10, 25 bond lengths of adatoms on metals, Si and Ge were off by a mean 1.3% (0.03 Å), and the commonest site was right in all 30 layers, though for I on Ni(100) the lowest structure was a rebuilt one, and not the measured overlayer. It overbound H, O, Cl and I on metals by a mean 12% of the bond to the free atom (0.41 eV in 14 cases, against a mark of 8%), and by 28% in the four with a halogen. On those 14, rev-vdW-DF2 erred by 12% and RPBE by 5%. They take the lowest calculated coverage, which can be below the measured one. In r²SCAN+rVV10, eight changes of a work function, ionisation energy or electron affinity were off by a mean 38% (0.51 eV, against a mark of 25%), and 11 of 12 measured signs were right. The largest error was 87% (2.6 eV), for O on diamond, where the search found a rebuilt layer that the real surface needn't have. No binding energy was checked on a semiconductor. Against nine measured enthalpies of reactions among main-group gases, the bare electronic energies were off by a mean 2% (0.16 eV) in r²SCAN+rVV10, 8% in RPBE, 5% in rev-vdW-DF2 and 2% in HSE06. Against four of tungsten's fluorides, which also lack spin–orbit coupling, r²SCAN+rVV10 overbound by a mean 7% (0.9 eV). Removal energies haven't been checked against measurements, and aren't etch rates. They can jump by several eV between coverages, with how well the hole heals. Of about 1,600 whose remaining atoms another calculation also reached, a fifth were over 10% lower with the rest in its lowest known form. RPBE's removal energies can be far below the others'. In one test each on Si, TiN and HfO₂, relaxing the slabs in RPBE at its own volume raised them by 1, 5 and 19% (up to 0.65 eV), which closed under a fifth of that difference. A second search, twice as hard and from another seed, ended over 0.05 eV a cell above or below the first in 3 of 78 plain overlayers, and in 33 of 76 rebuilt layers. Those 33 differed by a median 3% of the mean reaction energy (0.04 eV), and four by over 10%. On the same structures and one k-point, VASP differed from our DFT code by a mean 0.7% in both 173 reaction energies (0.01 eV) and 100 removal energies (0.03 eV).", "lowest_structure_in_r²SCAN+rVV10": "The added atoms lie on the surface, and break none of its back bonds.", "reaction_energies_eV (negative is downhill)": [{"reaction": "H(surface) + HF(g) → F(surface) + H₂(g)", "mean_from_the_starting_surface": {"r²SCAN+rVV10": -0.4, "RPBE": -0.32, "rev-vdW-DF2": -0.41, "HSE06": -0.2}, "methods_on_its_sign": "they agree", "mean_from_1_to_3_in_the_cell": {"r²SCAN+rVV10": -0.39, "RPBE": -0.3, "rev-vdW-DF2": -0.4, "HSE06": -0.19}}, {"reaction": "H(surface) + 1/2 F₂(g) → F(surface) + 1/2 H₂(g)", "mean_from_the_starting_surface": {"r²SCAN+rVV10": -3.21, "RPBE": -3.01, "rev-vdW-DF2": -3.12, "HSE06": -3.11}, "methods_on_its_sign": "they agree"}], "taking_off_an_atom": {"about": "The energy to take one atom of the surface into the gas, alone or with ligands from within 5 Å. PET-MAD-S ranked up to 12 unlike atoms that have enough within that reach, mostly with only their own and the nearest others, and DFT relaxed what the easiest of those left behind. That had no further search, so each value is an upper bound on its reaction's energy in this cell. A lone atom was taken from a modified site. Bonds and moves are net changes, since a like atom can drop into the hole. Only these products were tried.", "from_this_surface": [{"leaves_as": "GeF(g)", "its_unpaired_electrons_in_r²SCAN+rVV10": 1, "energy_eV": {"r²SCAN+rVV10": 4.9, "RPBE": 3.45, "rev-vdW-DF2": 3.98, "HSE06": 4.75}, "methods_on_the_sign": "they agree", "bonds_cut": {"Ge–Ge": 3}, "its_ligands": "It had 1 of its 1 ligand already.", "atoms_tried": 3, "largest_move_of_the_rest_Å": 0.21, "doubts": ["Some of these results are doubtful; see the notes after them."], "notes_on_the_results": {"doubts": ["It has little or no gap in r²SCAN+rVV10, and the mesh was chosen for a slab with one."]}}, {"leaves_as": "GeF₂(g)", "its_unpaired_electrons_in_r²SCAN+rVV10": 0, "energy_eV": {"r²SCAN+rVV10": 4.14, "RPBE": 2.59, "rev-vdW-DF2": 3.06, "HSE06": 3.84}, "methods_on_the_sign": "they agree", "bonds_cut": {"Ge–Ge": 3, "Ge–H": 1, "Ge–F": 2}, "net_bonds_gained_by_the_rest": {"Ge–H": 1}, "its_ligands": "It had none of its 2 ligands, and took 2 from other atoms.", "atoms_tried": 1, "largest_move_of_the_rest_Å": 2.05}], "from_the_starting_surface": [{"leaves_as": "GeH(g)", "its_unpaired_electrons_in_r²SCAN+rVV10": 1, "energy_eV": {"r²SCAN+rVV10": 5.63, "RPBE": 4.2, "rev-vdW-DF2": 4.74, "HSE06": 5.51}, "methods_on_the_sign": "they agree", "bonds_cut": {"Ge–Ge": 3}, "its_ligands": "It had 1 of its 1 ligand already.", "atoms_tried": 2, "largest_move_of_the_rest_Å": 0.19, "doubts": ["Some of these results are doubtful; see the notes after them."], "notes_on_the_results": {"doubts": ["It has little or no gap in r²SCAN+rVV10, and the mesh was chosen for a slab with one."]}}]}, "the_modified_layer": {"about": "All in r²SCAN+rVV10, as means over each group. For the surface's own atoms, two numbers are the values before and after the modification. Bonds are judged by distance. A back bond joins two of the starting surface's atoms, other than H and terminal groups, and counts as broken once it's 25% longer or another atom has gone into it. ICOHP (more negative for a stronger covalent bond, and not a bond energy) and the bond order ICOBI come from our DFT code's own, still provisional projection, and compare only between bonds of the same elements. Bader's charges are left out where their basins are in doubt. Löwdin's depend on the projection, and show only trends.", "added_atoms": [{"atoms": "3 F, bonded to 1 Ge", "height_over_those_Å": 1.76, "Bader_charge_e": -0.72, "Löwdin_charge_e": -0.49, "F–Ge": {"length_Å": 1.762, "ICOHP_eV": -6.62, "ICOBI": 0.65}}], "lowest_and_highest_added_atom_over_the_starting_top_Å": [0.14, 0.14], "mean_distance_to_the_nearest_like_added_atom_Å": {"F": 6.93}, "the_surface's_atoms": [{"atoms": "3 Ge, bonded to 1 F of the added atoms", "rise_Å": -0.08, "Bader_charge_e": [0.31, 0.66], "change_of_Löwdin_charge_e": 0.49, "back_bonds_an_atom": {"before": 3.0, "kept": 3.0}, "kept_back_bonds": {"to": "Ge", "length_Å": [2.438, 2.439], "ICOHP_eV": [-5.29, -5.38], "ICOBI": [0.904, 0.867]}}], "broken_back_bonds_in_the_cell": 0}, "levels_eV": {"about": "The edges are the highest filled and lowest empty levels on the mesh, from the vacuum over the top face. The whole slab's are often states of its untreated back, so the upper half's take only levels with a third or more of their weight above about the starting slab's middle, and can jump by 1 eV or more as a level crosses that share. They are a thin slab's, which may be surface states, and aren't the bulk's ionisation energy or electron affinity.", "edges": {"r²SCAN+rVV10": {"before": {"whole_slab": [-4.54, -3.73], "upper_half": [-4.54, -3.73]}, "after": {"whole_slab": [-5.42, -4.66], "upper_half": [-5.42, -4.66]}}, "HSE06": {"before": {"whole_slab": [-4.7, -3.52], "upper_half": [-4.7, -3.52]}, "after": {"whole_slab": [-5.63, -4.49], "upper_half": [-5.63, -4.49]}}}, "rise_of_the_vacuum_level_over_the_held_atoms'_potential": {"r²SCAN+rVV10": 0.92, "RPBE": 0.86, "rev-vdW-DF2": 0.88, "HSE06": 0.96}}, "other_structures": {"others_that_r²SCAN+rVV10_relaxed_to_within_0.01_to_0.2_eV_a_cell": 2, "some_with_other_sites_or_bonds (which needn't be the next lowest)": [{"r²SCAN+rVV10_energy_above_this_one_eV_a_cell": 1.11, "added_atoms": "3 F bonded to 1 Ge. Broken bonds of the surface's own: 1. New ones: 1."}]}, "structure": {"about": "Relaxed in r²SCAN+rVV10, in Cartesian Å, and without its 45 deepest atoms.", "cell": [[12.0, 0.0, 0.0], [-6.0, 10.392, 0.0], [0.0, 0.0, 30.0]], "added": ["F -2.00 3.46 12.51", "F -2.00 10.39 12.51", "F 4.00 6.93 12.51"], "others": ["H -4.00 6.93 12.39", "H 2.00 10.39 12.39", "H 6.00 3.46 12.39", "H -6.00 10.39 12.39", "H 0.00 6.93 12.39", "H 2.00 3.46 12.39", "Ge 2.00 10.39 10.86", "Ge 6.00 3.46 10.86", "Ge -4.00 6.93 10.86", "Ge -6.00 10.39 10.86", "Ge 0.00 6.93 10.86", "Ge 2.00 3.46 10.86", "Ge 4.00 6.93 10.75", "Ge -2.00 3.46 10.75", "Ge -2.00 10.39 10.75", "Ge 6.02 1.17 10.05", "Ge 10.00 1.13 10.05", "Ge -2.00 8.05 10.05", "Ge 0.02 4.63 10.05", "Ge 4.00 4.59 10.05", "Ge 6.02 8.10 10.05", "Ge 1.98 8.10 10.05", "Ge 7.98 4.63 10.05", "Ge 1.98 1.17 10.05"]}, "run_times": ["r²SCAN+rVV10 relaxation of the starting surface in our DFT code, with other functionals' single points (72 atoms): 608 s on 16 vCPUs (AMD EPYC).", "r²SCAN+rVV10 relaxations of a gas in our DFT code, with other functionals' single points, 6 runs (2 to 3 atoms): 29 to 1,851 s each on 8 vCPUs (AMD EPYC).", "relaxations with the treatment undone, on the learned potential PET-MAD-S (1.6): 50 s on 16 vCPUs (Intel Xeon).", "r²SCAN+rVV10 relaxations of the surfaces that products leave behind, in our DFT code, with other functionals' single points (70 atoms): 3,005 s on 16 vCPUs (AMD EPYC).", "HSE06 single points in our DFT code, from r²SCAN+rVV10's states (70 atoms): 98 s on one H200.", "a look for atoms to remove, on the learned potential PET-MAD-S (1.6): 20 s on 16 vCPUs (Intel Xeon).", "basin hopping on the learned potentials PET-MAD-XS and PET-MAD-S (1.6), 2 runs (72 atoms): 682 to 736 s each on 16 vCPUs (AMD EPYC).", "r²SCAN+rVV10 relaxations of a coverage's candidates in our DFT code, with other functionals' single points (72 atoms): 1,757 s on 16 vCPUs (AMD EPYC).", "relaxations with a learned potential, and not DFT, 3 runs (72 atoms): 1 s each on one shared H100.", "r²SCAN+rVV10 relaxations of the surfaces that products leave behind, in our DFT code, with other functionals' single points (69 atoms): 4,902 s on 32 vCPUs (AMD EPYC).", "HSE06 single points in our DFT code, from r²SCAN+rVV10's states (70 atoms): 135 s on one H100.", "a look for atoms to remove, on the learned potential PET-MAD-S (1.6): 23 s on 32 vCPUs (AMD EPYC 9755)."]}